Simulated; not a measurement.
{"formula": "Ca5TiSn4(BO3)10", "space_group": "P-1", "property": "Mössbauer parameters", "of": {"nucleus": "119Sn"}, "method": {"name": "r²SCAN", "program": "dft", "known_error": "In our tests its isomer shifts missed 27 measured ones by 0.12 mm/s on average, and its splittings were typically a quarter off, and too large for tin(II)."}, "notes": ["The parameters are for atoms at rest. Velocities are for the γ ray of 23.87 keV. The splitting has the sign of eQVzz, for the excited level's tabulated quadrupole moment Q of −132 mb (Stone, IAEA, INDC(NDS)-0833, 2021). A site's number counts its element's sites in the structure's order.", "The isomer shift is against CaSnO₃ or SnO₂, from the density at the nucleus by a straight line that is fitted to the measured shifts of 27 sites. How well it ranks similar crystals hasn't been tested.", "Spin–orbit coupling is left out, which can move the gradients at and beside Sn. In our tests it moved some heavy elements' by next to nothing, and Bi's in Bi₂Se₃ by over half.", "The remaining notes are on the crystal's structure and ground state.", "In a wide-gap oxide of Ti, V, Nb, Ta, Mo or W, the gap in r²SCAN is typically 0 to 15% below the measured edge of absorption, by our tests."], "values": {"sites": {"Sn1": {"isomer_shift_mm_per_s": -0.03, "quadrupole_splitting_mm_per_s": 0.08, "Vzz_1e21_V_per_m2": -0.92, "asymmetry": 0.54, "Vzz_axis": "at 49° to its shortest bond (to O)"}, "Sn2": {"isomer_shift_mm_per_s": -0.02, "quadrupole_splitting_mm_per_s": 0.07, "Vzz_1e21_V_per_m2": -0.82, "asymmetry": 0.4, "Vzz_axis": "at 41° to its shortest bond (to O)"}}, "mean_isomer_shift_mm_per_s": -0.03}, "structure": {"cell": {"a": 4.857, "b": 6.029, "c": 18.91, "alpha": 96.89, "beta": 97.36, "gamma": 90.03}, "sites": [["Ca", "1a", 0, 0, 0], ["Ca", "2i", 0.2019, 0.8021, 0.4006], ["Ca", "2i", 0.4033, 0.6017, 0.8044], ["Ti", "1e", 0.5, 0.5, 0], ["Sn", "2i", 0.1039, 0.9011, 0.1995], ["Sn", "2i", 0.3016, 0.6986, 0.6014], ["B", "2i", 0.0437, 0.4754, 0.0936], ["B", "2i", 0.1499, 0.3299, 0.3028], ["B", "2i", 0.247, 0.2733, 0.4955], ["B", "2i", 0.3483, 0.1271, 0.7051], ["B", "2i", 0.4464, 0.076, 0.8976], ["O", "2i", 0.0333, 0.414, 0.8442], ["O", "2i", 0.0569, 0.1623, 0.443], ["O", "2i", 0.0681, 0.1418, 0.7092], ["O", "2i", 0.1303, 0.6539, 0.693], ["O", "2i", 0.1578, 0.633, 0.9565], ["O", "2i", 0.1601, 0.3848, 0.5564], ["O", "2i", 0.242, 0.2165, 0.2429], ["O", "2i", 0.2537, 0.9625, 0.8462], ["O", "2i", 0.2755, 0.9493, 0.1083], ["O", "2i", 0.3201, 0.4578, 0.0848], ["O", "2i", 0.3374, 0.4409, 0.356], ["O", "2i", 0.366, 0.1983, 0.9574], ["O", "2i", 0.4406, 0.0143, 0.6452], ["O", "2i", 0.4653, 0.7611, 0.2416], ["O", "2i", 0.474, 0.7444, 0.5099]], "relaxed_in": "r²SCAN", "starting_structure": "a calculated one from the Materials Project"}, "ground_state": {"method": "r²SCAN", "program": "dft", "energy_above_hull_meV_per_atom": 3, "magnetic_order": "none"}, "notes_on_the_results": {"notes": ["By Löwdin's projections, Sn1's valence shell holds 0.78 s and 1.39 p electrons, of which the p orbital along the axis of Vzz holds 0.48 electrons, and the two across it 0.45 each on average; Sn2's valence shell holds 0.78 s and 1.39 p electrons, of which the p orbital along the axis of Vzz holds 0.48 electrons, and the two across it 0.45 each on average. These counts move charge from anions to cations, so they compare only between sites with like neighbours, and to about 0.03 electron. In our tests an imbalance of under 0.2 electron followed the gradient poorly. In a few test crystals an s electron was worth about +3.6 mm/s of shift, and a p electron −0.4."]}, "run_times": {"this_property": ["r²SCAN single point with electric field gradients (50 atoms, 72 k-points): 40 s on 16 vCPUs (Intel Xeon).", "r²SCAN single point (50 atoms, 72 k-points): 52 s on 16 vCPUs (AMD EPYC).", "Together these used 25 vCPU-minutes."]}}